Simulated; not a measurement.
{"material": "amorphous SiO₂/largely crystalline HfO₂ with an oxide layer of 75% Ac and 25% Sr", "family": "dipole layers between amorphous silica and largely crystalline hafnia", "design": {"dopant": "Ac", "codopant": "Sr", "share": 25}, "added_cations_1e14_per_cm2": {"Ac": 5.44, "Sr": 1.81}, "method": "Learned potentials made this structure. NEP89 quenched the two films, and PET-MAD relaxed them, and then, with every mass set to 25 u, melted the middle of the stack at 5000 K, held it at 3200 K for 4.5 ps, cooled it to 1400 K in 9 ps and then to 100 K, and relaxed it. r²SCAN at 500 eV (PAW, Γ point, dipole correction) then relaxed it for up to 12 steps, towards 0.12 eV/Å. Atoms tagged 0 stayed where the potentials put them, and those tagged 2 moved as one body. The undoped stacks' and crystalline oxides' values were calculated beforehand in the DFT code, with the same PAW files. A threshold shift is the vacuum step of a blank, which is the same stack with a layer of HfO₂, less this stack's.", "check_against_measurements": "This method missed its check: for six elements, differences between mean shifts were 0.32 V off, where 0.25 was allowed and predicting no change gives 0.44. That supports a large change's direction, and not its size. The other quantities are unchecked. No measured shift was compared for Ac. Measured with Sr alone, in other stacks: the most negative of five caps of unknown dose (Kirsch et al., Applied Physics Letters, 2008), whose shifts were 0.25 to 0.6 V in size (Sivasubramani et al., VLSI Symposium 2007).", "limits": "There is no silicon channel, gate metal or fixed charge, and the layer was put at the interface by hand. The potentials have no explicit long-range electrostatics. PET-MAD's energies favour large dipoles more than r²SCAN's do, so it probably exaggerates differences between layers. The slab's free faces can set its gap. The melt's height is fixed by an assumed volume for each oxide, which the added thickness mostly repeats.", "note": "This is one small glass. Its step scatters from glass to glass by 0.6 to 1.2 V, depending on the layer, so only the mean of many is a prediction. A state's shares are as the DFT code divides it among the atoms, and another division would give other shares.", "zero_of_the_shifts": "The blank only adds HfO₂ to HfO₂, which should shift nothing, yet its vacuum step lies 0.26 ± 0.05 V from that of the stack with no layer, for an unknown cause. So the zero of these shifts is unsure by about that much, and those from the blank were mostly more negative than the measured ones.", "threshold_shift_of_all_cells_V": {"mean": -0.721, "standard_error": 0.079, "cells": 128, "mean_from_the_stack_with_no_layer": -0.456}, "r2SCAN": {"vacuum_step_hafnia_less_silica_eV": -1.087, "slab_gap_eV": 3.953, "highest_filled_state_shares": {"Si": 0.0, "O": 0.93, "Hf": 0.02, "Ac": 0.05, "Sr": 0.0}, "lowest_empty_state_shares": {"Si": 0.0, "O": 0.43, "Hf": 0.55, "Ac": 0.01, "Sr": 0.0}, "threshold_shift_V": -0.393, "largest_force_left_eV_per_angstrom": 0.115, "dopants": {"Ac": {"effective_coordination_number": 5.31, "oxygen_bond_angstrom": 2.501, "share_of_its_oxygens_on_Si": 0.38, "share_of_its_oxygens_on_Hf": 0.62}, "Sr": {"effective_coordination_number": 5.6, "oxygen_bond_angstrom": 2.544, "share_of_its_oxygens_on_Si": 0.15, "share_of_its_oxygens_on_Hf": 0.92}}, "Si_O_Si_bridges": 43, "oxygens_on_one_Si": 10, "O_O_bonds": 0}, "structure_from_the_learned_potentials": {"cell_angstrom": [10.5, 10.5, 30.0], "elements": "Si O Si O O O O O O Si O O Si O O O Si O O O Si O O O Si O O O O O Si O Si Si Si Si Si Si O O O O O Si Si O O O Si O O Si O Si Si O O Si O Si O O O O Si O O O O O Si O O Hf O O O O O O O O Hf Hf O Hf O O Hf O O O O O O O O O Hf Hf Hf Hf Hf Hf Hf O Hf O O O O O Hf Hf Hf Hf O O O Hf O O O Hf O O O Hf O O O O O Hf Hf O O O O Hf O Hf O O O Ac O O Ac Sr O Ac O Ac Sr O O O O Ac Ac O O", "tags": "0010100110000100011111110000010100001110001101101101011001100100011011102112212211121121212121122212121112211112112122112222112222121221121212211111111111111111111", "positions_angstrom": [[4.132, 8.754, 6.041], [2.688, 8.373, 5.339], [8.327, 9.621, 12.673], [7.721, 10.191, 6.402], [9.043, 8.262, 12.15], [3.812, 10.216, 6.649], [1.936, 1.716, 6.159], [3.762, 3.179, 10.147], [3.12, 6.071, 14.887], [5.612, 3.394, 6.753], [0.353, 2.418, 8.249], [10.269, 0.332, 6.755], [8.254, 7.881, 8.576], [9.2, 2.762, 10.442], [8.756, 3.938, 8.011], [3.432, 5.638, 8.459], [9.342, 2.672, 8.842], [1.719, 1.875, 10.888], [1.316, 4.2, 12.151], [6.135, 2.531, 10.869], [3.3, 6.88, 13.499], [5.633, 5.034, 10.542], [7.846, 2.55, 12.768], [1.454, 6.067, 10.053], [0.407, 1.832, 6.711], [3.043, 1.366, 8.429], [9.001, 9.326, 8.559], [4.945, 4.82, 6.329], [0.233, 7.231, 5.66], [9.907, 5.913, 11.645], [9.237, 6.753, 6.099], [3.389, 7.859, 9.976], [8.638, 3.799, 6.384], [2.546, 6.866, 9.084], [3.883, 5.871, 6.904], [1.753, 7.31, 6.186], [1.043, 5.724, 11.566], [6.206, 2.562, 12.492], [3.936, 0.531, 10.74], [9.83, 2.774, 5.884], [2.514, 5.866, 6.009], [5.71, 3.415, 8.357], [10.301, 2.121, 12.685], [1.304, 2.567, 12.277], [7.04, 8.724, 6.183], [5.88, 4.103, 13.037], [6.736, 9.379, 12.784], [8.46, 1.379, 8.365], [5.302, 3.568, 9.9], [8.627, 0.335, 11.583], [4.424, 7.41, 6.929], [8.596, 6.868, 11.512], [5.634, 8.903, 5.379], [5.855, 5.441, 12.096], [8.983, 1.889, 11.795], [9.16, 6.843, 7.722], [8.917, 5.226, 5.671], [3.113, 1.678, 10.02], [8.012, 7.237, 10.032], [3.354, 1.25, 6.86], [6.888, 8.104, 7.704], [7.303, 6.178, 12.258], [7.098, 3.296, 6.088], [4.581, 2.198, 6.349], [8.854, 0.055, 7.515], [2.104, 2.119, 13.625], [5.466, 1.524, 13.396], [1.863, 7.658, 7.806], [4.612, 6.342, 12.591], [3.65, 8.455, 13.564], [2.082, 1.401, 15.114], [8.114, 7.74, 5.436], [9.212, 1.619, 24.607], [9.396, 6.976, 16.911], [5.401, 10.318, 17.42], [6.403, 1.616, 24.657], [9.213, 5.121, 24.604], [2.815, 8.728, 20.935], [1.473, 3.367, 22.845], [3.968, 8.617, 24.608], [0.025, 8.908, 20.224], [8.001, 5.39, 21.022], [9.241, 10.177, 16.026], [0.007, 10.366, 24.233], [8.089, 1.628, 20.967], [3.948, 3.35, 20.4], [3.963, 1.624, 24.603], [5.224, 5.15, 19.975], [7.84, 1.618, 23.134], [5.347, 2.166, 19.863], [4.004, 6.866, 22.648], [9.897, 3.031, 16.32], [9.219, 8.619, 24.607], [2.878, 6.7, 18.748], [7.62, 1.014, 15.818], [3.96, 5.121, 24.608], [6.402, 5.117, 24.658], [3.998, 3.374, 22.648], [7.131, 5.222, 19.23], [5.257, 6.868, 24.234], [6.246, 8.52, 17.92], [2.592, 5.119, 23.132], [9.583, 3.152, 20.517], [9.516, 7.041, 20.639], [3.917, 6.917, 20.458], [6.723, 3.368, 22.844], [0.01, 6.868, 24.229], [0.616, 5.867, 17.448], [4.692, 7.982, 16.626], [8.106, 8.511, 21.107], [3.103, 3.889, 18.651], [9.249, 3.366, 22.65], [1.513, 5.096, 19.098], [0.535, 1.932, 17.494], [7.84, 5.118, 23.133], [1.596, 10.434, 20.366], [9.252, 10.366, 22.65], [1.153, 5.118, 24.655], [9.083, 5.717, 15.467], [8.898, 10.273, 20.406], [1.153, 1.617, 24.661], [6.409, 8.619, 24.659], [6.726, 10.367, 22.842], [5.252, 3.368, 24.232], [1.899, 6.619, 12.633], [0.066, 8.502, 16.397], [6.728, 6.869, 22.847], [5.26, 10.366, 24.232], [1.476, 10.368, 22.845], [4.003, 10.364, 22.651], [5.321, 8.061, 19.68], [9.253, 6.869, 22.647], [1.878, 0.2, 18.451], [2.595, 8.619, 23.134], [2.589, 1.618, 23.134], [2.793, 1.551, 20.96], [2.749, 5.155, 20.971], [1.479, 6.87, 22.84], [0.057, 5.262, 20.513], [0.003, 3.366, 24.234], [9.52, 0.636, 17.884], [7.845, 8.618, 23.135], [1.16, 8.616, 24.657], [6.501, 6.421, 17.72], [0.541, 3.228, 19.036], [6.931, 1.653, 18.123], [6.284, 3.814, 16.963], [2.107, 2.628, 16.193], [5.572, 10.193, 14.943], [5.171, 10.361, 20.608], [3.242, 0.31, 15.301], [4.443, 5.446, 16.973], [7.962, 8.646, 16.658], [7.904, 3.597, 15.268], [0.948, 4.714, 15.215], [8.718, 6.686, 18.837], [8.287, 3.59, 19.055], [7.334, 9.974, 19.185], [0.722, 0.598, 15.674], [4.742, 9.031, 11.342], [2.467, 8.971, 16.851], [9.005, 9.962, 14.073], [0.012, 1.18, 20.523]]}, "structure_after_r2SCAN": {"cell_angstrom": [10.5, 10.5, 30.0], "elements": "Si O Si O O O O O O Si O O Si O O O Si O O O Si O O O Si O O O O O Si O Si Si Si Si Si Si O O O O O Si Si O O O Si O O Si O Si Si O O Si O Si O O O O Si O O O O O Si O O Hf O O O O O O O O Hf Hf O Hf O O Hf O O O O O O O O O Hf Hf Hf Hf Hf Hf Hf O Hf O O O O O Hf Hf Hf Hf O O O Hf O O O Hf O O O Hf O O O O O Hf Hf O O O O Hf O Hf O O O Ac O O Ac Sr O Ac O Ac Sr O O O O Ac Ac O O", "tags": "0010100110000100011111110000010100001110001101101101011001100100011011102112212211121121212121122212121112211112112122112222112222121221121212211111111111111111111", "positions_angstrom": [[4.132, 8.754, 6.041], [2.688, 8.373, 5.339], [8.487, 9.747, 12.618], [7.721, 10.191, 6.402], [9.146, 8.34, 12.14], [3.812, 10.216, 6.649], [1.936, 1.716, 6.159], [3.769, 3.267, 10.123], [3.289, 6.462, 14.854], [5.612, 3.394, 6.753], [0.353, 2.418, 8.249], [10.269, 0.332, 6.755], [8.254, 7.881, 8.576], [9.251, 2.844, 10.423], [8.756, 3.938, 8.011], [3.432, 5.638, 8.459], [9.342, 2.672, 8.842], [1.747, 1.94, 10.877], [1.396, 4.318, 12.073], [6.21, 2.638, 10.765], [3.385, 7.12, 13.384], [5.658, 5.146, 10.462], [7.869, 2.547, 12.683], [1.416, 6.146, 10.035], [0.407, 1.832, 6.711], [3.043, 1.366, 8.429], [9.001, 9.326, 8.559], [4.945, 4.82, 6.329], [0.233, 7.231, 5.66], [9.936, 5.971, 11.689], [9.237, 6.753, 6.099], [3.426, 7.855, 9.949], [8.638, 3.799, 6.384], [2.546, 6.866, 9.084], [3.883, 5.871, 6.904], [1.753, 7.31, 6.186], [1.077, 5.832, 11.568], [6.242, 2.638, 12.384], [4.022, 0.643, 10.688], [9.83, 2.774, 5.884], [2.514, 5.866, 6.009], [5.71, 3.415, 8.357], [10.363, 2.296, 12.683], [1.379, 2.701, 12.251], [7.04, 8.724, 6.183], [5.95, 4.186, 12.919], [6.898, 9.538, 12.733], [8.46, 1.379, 8.365], [5.307, 3.657, 9.877], [8.834, 0.397, 11.47], [4.424, 7.41, 6.929], [8.649, 6.953, 11.534], [5.634, 8.903, 5.379], [5.887, 5.539, 12.02], [9.081, 1.954, 11.771], [9.16, 6.843, 7.722], [8.917, 5.226, 5.671], [3.138, 1.754, 10.011], [8.041, 7.284, 10.047], [3.354, 1.25, 6.86], [6.888, 8.104, 7.704], [7.346, 6.259, 12.258], [7.098, 3.296, 6.088], [4.581, 2.198, 6.349], [8.854, 0.055, 7.515], [2.249, 2.348, 13.562], [5.386, 1.61, 13.17], [1.863, 7.658, 7.806], [4.673, 6.463, 12.521], [3.744, 8.681, 13.333], [2.271, 1.796, 15.107], [8.114, 7.74, 5.436], [9.661, 2.44, 24.441], [9.439, 7.542, 16.752], [5.664, 10.926, 17.354], [6.852, 2.438, 24.491], [9.662, 5.942, 24.438], [3.26, 9.531, 20.768], [1.922, 4.189, 22.679], [4.417, 9.439, 24.442], [0.471, 9.734, 20.065], [8.54, 5.993, 20.919], [9.444, 10.749, 15.848], [0.456, 11.187, 24.067], [8.489, 2.453, 20.768], [4.296, 4.116, 20.21], [4.412, 2.445, 24.437], [5.542, 5.886, 19.767], [8.289, 2.44, 22.968], [5.667, 2.926, 19.634], [4.453, 7.688, 22.482], [10.07, 3.521, 16.259], [9.668, 9.441, 24.441], [3.111, 7.515, 18.631], [7.89, 1.54, 15.584], [4.409, 5.943, 24.442], [6.851, 5.938, 24.492], [4.447, 4.196, 22.482], [7.468, 6.156, 19.225], [5.706, 7.689, 24.068], [6.553, 9.2, 17.8], [3.041, 5.94, 22.966], [9.771, 4.095, 20.307], [10.016, 7.968, 20.486], [4.217, 7.68, 20.298], [7.172, 4.19, 22.678], [0.459, 7.689, 24.063], [0.816, 6.584, 17.314], [5.016, 8.527, 16.552], [8.565, 9.356, 20.94], [3.394, 4.636, 18.475], [9.698, 4.188, 22.484], [1.806, 5.859, 18.896], [0.75, 2.519, 17.485], [8.289, 5.94, 22.967], [1.948, 11.277, 20.231], [9.701, 11.188, 22.484], [1.602, 5.94, 24.489], [9.359, 6.27, 15.276], [9.259, 11.125, 20.062], [1.602, 2.438, 24.495], [6.858, 9.441, 24.493], [7.175, 11.188, 22.676], [5.701, 4.19, 24.065], [1.937, 6.732, 12.634], [0.161, 9.05, 16.328], [7.177, 7.691, 22.681], [5.709, 11.188, 24.066], [1.925, 11.19, 22.679], [4.452, 11.186, 22.485], [5.814, 8.599, 19.595], [9.702, 7.691, 22.481], [2.172, 0.915, 18.308], [3.044, 9.441, 22.968], [3.038, 2.44, 22.968], [3.172, 2.373, 20.808], [3.147, 5.935, 20.826], [1.928, 7.691, 22.674], [0.489, 6.165, 20.355], [0.452, 4.188, 24.068], [9.718, 1.203, 17.907], [8.294, 9.44, 22.969], [1.609, 9.438, 24.491], [7.097, 6.976, 17.425], [0.708, 4.073, 18.823], [7.172, 2.405, 17.799], [6.446, 4.276, 16.276], [2.295, 3.085, 16.112], [5.727, 10.487, 14.855], [5.516, 11.104, 20.371], [3.39, 0.667, 15.317], [4.877, 5.997, 16.765], [8.11, 9.265, 16.457], [8.236, 4.116, 14.83], [1.136, 5.241, 15.234], [9.02, 7.602, 18.817], [8.427, 4.48, 18.84], [7.579, 10.73, 19.054], [0.87, 1.09, 15.651], [4.882, 9.139, 11.206], [2.539, 9.397, 16.866], [9.218, 10.204, 13.958], [0.399, 2.019, 20.237]]}, "run_times": ["melt and quench of 2 cells with the learned potential PET-MAD, 64 runs (163 atoms): 2,123 to 6,211 s each on 4 vCPUs (AMD EPYC, Intel Xeon).", "r²SCAN relaxation, 128 runs (163 atoms): 343 to 2,501 s each on 16 vCPUs (AMD EPYC, Intel Xeon).", "HSE06 single point, 4 runs (163 atoms): 776 to 2,224 s each on 16 vCPUs (AMD EPYC, Intel Xeon)."]}